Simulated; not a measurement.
{"formula": "TlSbH2Cl8", "space_group": "P-1", "property": "phonon spectrum", "method": {"name": "harmonic phonons by finite displacements in r²SCAN+rVV10", "program": "The DFT code for the forces and phonopy 4.13 for the interpolation, with our own scripts for the force constants and sums", "known_error": "In our tests of r²SCAN on insulators without moments, the highest optical frequency at Γ, without any longitudinal shift, was typically 1.3% from the measured one (91 crystals) and the entropy at 298 K 1.2% (62), with nine in ten within about 6 and 4%, but one soft polar mode was 30% too low."}, "notes": ["The force constants are from frozen waves at 8 distinct wavevectors, on a superlattice that is at least 12 Å across.", "The LO–TO splitting is from Born charges and ε∞ found by perturbation theory with r²SCAN.", "The optical frequencies at Γ are without the shift of the longitudinal modes.", "The sums over the modes are given whether or not the crystal survives to each temperature, and leave out anharmonicity and thermal expansion.", "An instability between the calculated wavevectors could be missed, as could a weak one to a uniform strain.", "The Debye temperature is that of a Debye spectrum with the same mean frequency, and can lie far from the usual one, which rests on the sound waves.", "Wavevectors q are in the reciprocal axes of the conventional cell.", "The vibrations are calculated without spin–orbit coupling, which can shift them with such heavy atoms.", "The remaining notes are on the crystal's structure and ground state.", "Without spin–orbit coupling, the gap in r²SCAN+rVV10 of a halide of Tl or Pb is typically about 10% too narrow."], "caution": "Some of these results are doubtful; see the notes after them.", "values": {"has_imaginary_modes": null, "highest_frequency_cm-1": 2687, "optical_frequencies_at_gamma_cm-1": [11, 29, 52, 55, 56, 61, 71, 76, 81, 89, 98, 102, 113, 126, 130, 169, 170, 172, 176, 181, 188, 271, 285, 311, 324, 325, 334, 342, 343, 430, 436, 2666, 2674], "highest_longitudinal_frequency_at_gamma_cm-1": 2687, "frequencies_at_zone_boundary_cm-1": {"q = (1/2, 0, 0)": [6, 20, 25, 30, 46, 51, 54, 58, 61, 71, 72, 75, 94, 98, 98, 118, 125, 134, 169, 169, 172, 176, 184, 190, 273, 281, 311, 320, 326, 330, 348, 367, 430, 437, 2667, 2672], "q = (1/2, 0, 1/2)": [8, 15, 32, 39, 46, 50, 53, 57, 63, 69, 76, 80, 90, 91, 98, 119, 127, 141, 169, 171, 174, 179, 181, 188, 273, 279, 310, 323, 323, 336, 357, 366, 431, 437, 2670, 2675], "q = (0, 1/2, 0)": [8, 21, 31, 32, 44, 54, 57, 64, 65, 65, 76, 81, 86, 95, 102, 117, 126, 134, 162, 170, 175, 176, 183, 187, 268, 284, 316, 322, 323, 334, 343, 357, 442, 449, 2670, 2672], "q = (0, 0, 1/2)": [9, 15, 16, 28, 44, 51, 55, 63, 67, 70, 71, 83, 87, 96, 97, 114, 129, 137, 169, 170, 176, 180, 184, 187, 269, 283, 321, 324, 328, 335, 342, 354, 433, 435, 2674, 2684], "q = (0, 1/2, 1/2)": [11, 21, 35, 41, 48, 49, 51, 59, 64, 66, 79, 80, 90, 96, 102, 118, 135, 136, 161, 170, 175, 179, 180, 183, 269, 280, 310, 321, 331, 339, 348, 355, 445, 448, 2667, 2674], "q = (1/2, 1/2, 1/2)": [12, 18, 41, 43, 49, 52, 60, 61, 62, 66, 71, 77, 90, 93, 100, 118, 131, 140, 162, 168, 170, 176, 178, 185, 270, 290, 312, 318, 325, 330, 340, 376, 441, 442, 2668, 2671], "q = (1/2, 1/2, 0)": [14, 26, 30, 48, 50, 55, 55, 61, 62, 70, 76, 76, 89, 93, 98, 117, 128, 135, 162, 167, 171, 174, 183, 186, 269, 292, 310, 316, 323, 336, 350, 361, 435, 446, 2670, 2670]}, "dispersion_cm-1": {"(ζ, 0, 0)": {"ζ = 0": [0, 0, 0, 13, 30, 53, 55, 57, 61, 71, 76, 81, 90, 98, 102, 113, 126, 131, 170, 170, 172, 177, 187, 188, 271, 285, 311, 324, 330, 341, 342, 353, 430, 439, 2667, 2674], "ζ = 1/4*": [7, 14, 18, 26, 43, 49, 51, 57, 61, 72, 74, 78, 93, 97, 99, 116, 126, 132, 169, 171, 173, 175, 184, 189, 272, 283, 312, 323, 328, 331, 347, 362, 430, 438, 2667, 2673], "ζ = 1/2": [6, 20, 25, 30, 46, 51, 54, 58, 61, 71, 72, 75, 94, 98, 98, 118, 125, 134, 169, 169, 172, 176, 184, 190, 273, 281, 311, 320, 326, 330, 348, 367, 430, 437, 2667, 2672]}, "(0, ζ, 0)": {"ζ = 0": [0, 0, 0, 18, 32, 52, 56, 57, 61, 72, 76, 81, 91, 98, 102, 113, 126, 131, 170, 172, 177, 177, 183, 188, 271, 285, 313, 324, 326, 336, 342, 355, 430, 445, 2670, 2674], "ζ = 1/4*": [8, 12, 24, 30, 37, 49, 55, 59, 63, 72, 76, 81, 89, 97, 102, 115, 127, 131, 168, 173, 174, 174, 183, 188, 270, 284, 315, 322, 325, 334, 343, 356, 436, 447, 2670, 2673], "ζ = 1/2": [8, 21, 31, 32, 44, 54, 57, 64, 65, 65, 76, 81, 86, 95, 102, 117, 126, 134, 162, 170, 175, 176, 183, 187, 268, 284, 316, 322, 323, 334, 343, 357, 442, 449, 2670, 2672]}, "(0, 0, ζ)": {"ζ = 0": [0, 0, 0, 11, 29, 54, 57, 61, 69, 72, 76, 81, 93, 98, 102, 113, 127, 132, 169, 170, 177, 180, 186, 188, 271, 285, 316, 324, 326, 340, 342, 352, 430, 437, 2674, 2683], "ζ = 1/4*": [8, 12, 13, 27, 31, 49, 57, 63, 70, 70, 74, 82, 89, 96, 101, 113, 128, 135, 169, 170, 177, 180, 187, 187, 270, 284, 318, 324, 327, 337, 343, 353, 431, 436, 2674, 2684], "ζ = 1/2": [9, 15, 16, 28, 44, 51, 55, 63, 67, 70, 71, 83, 87, 96, 97, 114, 129, 137, 169, 170, 176, 180, 184, 187, 269, 283, 321, 324, 328, 335, 342, 354, 433, 435, 2674, 2684]}}, "density_of_states": {"bin_width_cm-1": 200, "percent_of_modes": [67, 22, 6, 0, 0, 0, 0, 0, 0, 0, 0, 0, 0, 6]}, "mean_frequency_cm-1": 308, "mean_frequency_by_element_cm-1": {"Tl": 30, "Sb": 173, "H": 1120, "Cl": 157}, "debye_temperature_of_the_mean_frequency_K": 591, "widest_gap_cm-1": 2217, "branch_groups": [{"branches": 15, "range_cm-1": [0, 103], "kinetic_energy_percent": {"Cl": 71, "Tl": 20}}, {"branches": 3, "range_cm-1": [113, 141], "kinetic_energy_percent": {"Cl": 98}}, {"branches": 6, "range_cm-1": [161, 190], "kinetic_energy_percent": {"Cl": 86, "Sb": 13}}, {"branches": 2, "range_cm-1": [268, 292], "kinetic_energy_percent": {"Cl": 97}}, {"branches": 6, "range_cm-1": [310, 376], "kinetic_energy_percent": {"Cl": 52, "H": 33, "Sb": 15}}, {"branches": 2, "range_cm-1": [430, 449], "kinetic_energy_percent": {"H": 96}}, {"branches": 2, "range_cm-1": [2666, 2687], "kinetic_energy_percent": {"H": 97}}], "zero_point_energy_meV_per_atom": 57.3, "vibrational_free_energy_meV_per_atom": {"50 K": 55, "100 K": 49, "200 K": 24, "298 K": -10, "600 K": -155, "1000 K": -403}, "vibrational_entropy_J_per_K_mol_atoms": {"50 K": 8.4, "100 K": 16.9, "200 K": 29.2, "298 K": 37.6, "600 K": 53.4, "1000 K": 65.4}, "isochoric_heat_capacity_J_per_K_mol_atoms": {"50 K": 9.6, "100 K": 15.1, "200 K": 20.1, "298 K": 21.8, "600 K": 23.2, "1000 K": 23.8}, "isochoric_specific_heat_at_298_K_J_per_g_K": 0.427, "mean_on_site_force_constant_N_per_m": {"Tl": 19, "Sb": 322, "H": 143, "Cl": 103}, "rms_displacement_along_one_axis_at_298_K_Å": null, "rms_displacement_along_one_axis_at_0_K_Å": null, "rms_displacement_by_axis_at_298_K_Å": null}, "structure": {"cell": {"a": 6.207, "b": 6.126, "c": 8.797, "alpha": 80.16, "beta": 75.56, "gamma": 77.74}, "sites": [["Tl", "1a", 0, 0, 0], ["Sb", "1b", 0, 0, 0.5], ["H", "2i", 0.2849, 0.543, 0.7348], ["Cl", "2i", 0.2442, 0.0939, 0.6406], ["Cl", "2i", 0.2385, 0.643, 0.4747], ["Cl", "2i", 0.2206, 0.1541, 0.2552], ["Cl", "2i", 0.3009, 0.4908, 0.8818]], "relaxed_in": "r²SCAN+rVV10", "starting_structure": "a calculated one from the Alexandria database"}, "ground_state": {"method": "r²SCAN+rVV10", "program": "dft", "energy_above_hull_meV_per_atom": 33, "magnetic_order": "none"}, "notes_on_the_results": {"notes": ["No mode is imaginary at the wavevectors that were calculated. Between them the interpolation dips to 4i cm⁻¹ in a few modes, which is probably its own error.", "The mode of 6 cm⁻¹ at q = (1/2, 0, 0) is within the calculation's noise of zero, and so might be imaginary.", "The zone's boundary is listed only where a wave doubles the cell. The softest mode there has 89% of its kinetic energy on Tl. Tl moves furthest.", "The displacements are unsettled and may be far off, and the sums at 50 to 200 K are less sure than the rest, since they rest on the longest waves, which the interpolation makes too soft.", "The dispersion's lines are in the reciprocal axes of the conventional cell, and run from Γ up to the wave that doubles the primitive cell. A point with * is interpolated, which is least sure for the lowest branches, and can make a real mode imaginary. At ζ = 0 the longitudinal modes have their shift for that direction. Here the interpolation may well make the lowest modes too soft.", "The remaining notes are on the crystal's structure and ground state.", "The crystal's relaxation moved far from the starting structure."]}, "run_times": {"this_property": ["r²SCAN+rVV10 single point, 178 runs: from 8 s (12 atoms, 96 k-points) to 39 s (24 atoms, 48 k-points) on 16 vCPUs, summing to 61 min.", "r²SCAN DFPT permittivity and Born charges with their ground state (12 atoms, 60 k-points, further k-points of its own for the field's response): 10 s on 16 vCPUs (Intel Xeon).", "phonopy, phonon spectrum and thermal properties from given force constants (12 atoms): 5 s on 4 vCPUs (AMD EPYC).", "phonopy, phonon density of states from given force constants (12 atoms): 3 s on 4 vCPUs (AMD EPYC).", "phonopy, phonon dispersion from given force constants (12 atoms): 2 s on 4 vCPUs (AMD EPYC).", "Together these used 16 vCPU-hours."]}}